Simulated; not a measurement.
{"formula": "HfPt6Sb", "space_group": "P4/mmm", "property": "plasma frequency and Fermi velocity", "method": {"name": "r²SCAN", "program": "The DFT code and BoltzTraP2 26.3.1", "known_error": "In our tests on 28 metals, its plasma frequencies missed the measured ones by 13% in the median and were mostly too high, most of all in the magnets Fe and FeSn, at 1.7 and 2.6 times the measured."}, "notes": ["BoltzTraP2 interpolated the bands from 160 irreducible k-points. The sums over the Fermi surface are at 300 K, without spin–orbit coupling. The plasma frequency is Drude's, unscreened. All electrons are taken to have one mean free path λ, which isn't calculated. Correlations that make electrons heavier are left out."], "values": {"plasma_frequency_eV": 2.8, "rms_fermi_velocity_1e5_m_per_s": 3.51, "resistivity_times_mean_free_path_1e-16_ohm_m2": 23.7, "lowest_plasma_frequency_eV": 1.96, "highest_plasma_frequency_eV": 3.13, "resistivity_times_mean_free_path_along_best_axis_1e-16_ohm_m2": 18.5, "resistivity_times_mean_free_path_along_worst_axis_1e-16_ohm_m2": 53.6}, "structure": {"cell": {"a": 4.02, "c": 8.117}, "sites": [["Hf", "1a", 0, 0, 0], ["Pt", "1c", 0.5, 0.5, 0], ["Pt", "1d", 0.5, 0.5, 0.5], ["Pt", "4i", 0, 0.5, 0.2421], ["Sb", "1b", 0, 0, 0.5]], "relaxed_in": "r²SCAN", "starting_structure": "a calculated one from the Alexandria database"}, "ground_state": {"method": "r²SCAN", "program": "dft", "energy_above_hull_meV_per_atom": 74, "magnetic_order": "none"}, "notes_on_the_results": {"notes": ["The plasma frequency is 3.13 eV in the ab plane and 1.96 along c, with a root mean square of 2.80. On their own k-mesh, these sums have 0.40 states per eV and atom at the Fermi level.", "The resistivity times λ is 18.5 × 10⁻¹⁶ Ω m² in the ab plane and 53.6 along c, with a harmonic mean of 23.7."]}, "run_times": {"this_property": ["r²SCAN single point with band energies, 2 runs (8 atoms, 384 k-points): 55 s (bands at 65 k-points) and 82 s (bands at 160 k-points) on 4 vCPUs (Intel Xeon).", "r²SCAN single point with band energies (8 atoms, 384 k-points, bands at 320 k-points): 13 s on 16 vCPUs (AMD EPYC).", "BoltzTraP2, band interpolation and Boltzmann transport, 2 runs (8 atoms, 6 bands): 3 s (65 irreducible k-points) and 3 s (160 irreducible k-points) on 4 vCPUs (Intel Xeon).", "Together these used 13 vCPU-minutes."]}}